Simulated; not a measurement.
{"title": "The residual resistivity of Ni2Al3 (D513) with vacancies on sites of Ni, 6.0 for each 100 of all its sites, which is 15% of its Ni sites", "composition, at.%": {"Al": 63.8, "Ni": 36.2}, "the perfect crystal": "Ni2Al3 (D513), P-3m1 (164)", "series": ["The residual resistivity of Ni2Al3 (D513) with vacancies on sites of Ni", "The residual resistivity of Ni2Al3 (D513) with defects, about 6 for each 100 of all the crystal's sites", "The residual resistivity of aluminides with vacancies on sites of the other element, about 6 for each 100 of all the crystal's sites"], "method": "The Kubo–Greenwood formula, summed by our own script on the levels and velocities of plane-wave PAW DFT in VASP 6.6.1, in r²SCAN, PBEsol and LDA, all on structures that PBEsol relaxed at 400 eV on 2×2×2 k-points. Each method has one self-consistent run on each cell, on 8 other inequivalent k-points, at 400 eV, with a Gaussian smearing of 0.1 eV and the PBE PAW datasets Al and Ni. These cells have no spin, since PBEsol, begun with parallel moments, had kept none over 0.15 μB by the end of its relaxation, though its iterations can lose weak ones. A periodic cell conducts perfectly by itself, so each one's conductivity, as a mean over directions, was summed with an added scattering rate η of 0.1 to 0.5 eV (a Lorentzian's half width), and fitted to 1/(ρ + aη) + cη. The result is the cells' mean ρ, and the extrapolation is our own. The atoms are at rest, so it leaves out phonons, as well as grain boundaries, surfaces, spin–orbit coupling and localisation beyond the cell.", "structures found by": "Three supercells of different shapes each had 120 Al and 80 Ni sites. In each, 12 random Ni atoms were taken out. Each cell was shaken and relaxed on the learned potential PET-MAD, and PBEsol then relaxed its atoms and its cell. The disorder is frozen in, and wasn't annealed. We didn't calculate whether the crystal would hold so much, or would hold it in this form, so a real film may instead have other defects, clusters or a second phase.", "our tests": "We compared about 680 of our results with about 3 defects for each 100 sites, in PBEsol, with the dilute limit by another method and program, which they needn't match exactly. In hosts with ample carriers, about 530 defects with no spin gave a median of 0.99 times that limit, with four fifths between 0.78 and 1.22 times, and all between 0.3 and 2.5. Another 70 weak scatterers, whose limit is under 5 µΩ·cm, gave 0.8 to 2.3 times, and 34 that were run with spin 0.2 to 1.9. In semimetals and other hosts with few carriers, 46 gave 0.1 to 3.3 times. That leaves out the cases that we call unresolved and ten whose guests lay in another place, and no larger amount was compared. The functionals share these errors, so their spread is no bound on them.", "lab check": "This method narrowly passed its lab check on crystals. r²SCAN (or PBEsol, for three with moments) was off by a factor of 1.32 on average, where our limit for passing is 1.35, against the measured residual resistivities of 21 crystals with 2 to 26% of vacancies or solutes. It gave 0.6 to 1.3 times the measured value, but 3.5 times for one nitride whose perfect crystal is unstable. It put in the right order all ten pairs that differ only in amount, and whose measured values differ by over 20%. None had interstitials or exchanged atoms, and none was of NiAl, TiN, Ru, Mo, Rh or Ir.", "results": {"r²SCAN": {"the residual resistivity, in µΩ·cm": 36.4, "the same from each cell alone, µΩ·cm": [32.6, 32.6, 44.1], "the same from η of 0.2 to 0.6 eV, µΩ·cm": 40.9, "the same for the perfect crystal, which should give zero, µΩ·cm": 0.9, "states at the Fermi level, per eV and atom": 0.28, "the perfect crystal's states there": 0.25}, "PBEsol": {"the residual resistivity, in µΩ·cm": 32.5, "the same from each cell alone, µΩ·cm": [29.7, 28.1, 39.7], "the same from η of 0.2 to 0.6 eV, µΩ·cm": 36.7, "the same for the perfect crystal, which should give zero, µΩ·cm": 1.0, "states at the Fermi level, per eV and atom": 0.31, "the perfect crystal's states there": 0.28}, "LDA": {"the residual resistivity, in µΩ·cm": 31.9, "the same from each cell alone, µΩ·cm": [29.5, 27.4, 38.9], "the same from η of 0.2 to 0.6 eV, µΩ·cm": 36.1, "the same for the perfect crystal, which should give zero, µΩ·cm": 1.0, "states at the Fermi level, per eV and atom": 0.3, "the perfect crystal's states there": 0.28}}, "the methods' range, as % of their mean": 13, "the resistivity over the number of defects for each 100 of all the sites, µΩ·cm": {"r²SCAN": 6.1, "PBEsol": 5.4, "LDA": 5.3}, "each element's rough share of the states at the Fermi level within the atoms' spheres, in r²SCAN, %": {"Al": 20, "Ni": 80}, "the relaxed cells, in PBEsol": {"density, g/cm³": 4.5, "the perfect crystal's density, g/cm³": 4.89, "swelling over the perfect crystal with as many sites, % by volume (unsure by 0.5 points or more)": -1.0, "the largest principal strain of any cell against the perfect crystal, at equal volumes, % (unsure by up to 2 points)": 0.3, "rms move of the atoms from their sites, Å": 0.05, "shortest and typical distance from an atom of the first element to the nearest of the second, Å": {"Ni–Ni": [2.64, 2.69], "Ni–Al": [2.36, 2.4], "Al–Al": [2.64, 2.71]}}, "the first cell": {"vectors, Å": [[-5.986, 10.347, 4.86], [11.957, 6.894, -0.01], [-1.978, 3.441, -14.54]], "atoms, Å": [["Al", 3.99, 20.67, -9.67], ["Al", -2.0, 5.67, -11.36], ["Al", 0.02, 4.58, -12.84], ["Al", -1.99, 3.5, -9.72], ["Al", -1.99, 5.77, -6.54], ["Al", -0.01, 4.61, -8.01], ["Al", -1.99, 3.45, -4.85], ["Al", -1.98, 5.76, -1.69], ["Al", -0.01, 4.61, -3.14], ["Al", 9.96, 10.34, -0.02], ["Al", -4.03, 9.21, -11.35], ["Al", -2.02, 7.99, -12.79], ["Al", -3.87, 6.95, -9.69], ["Al", -3.96, 9.2, -6.54], ["Al", -2.0, 8.03, -8.03], ["Al", 7.97, 13.79, -4.82], ["Al", -3.96, 9.22, -1.69], ["Al", -1.98, 8.06, -3.12], ["Al", -3.97, 6.91, 0.01], ["Al", -3.99, 9.19, 3.15], ["Al", -2.0, 8.04, 1.73], ["Al", -5.92, 10.31, -9.69], ["Al", -5.98, 12.65, -6.54], ["Al", -3.98, 11.53, -7.97], ["Al", -5.98, 10.37, -4.81], ["Al", 0.03, 2.31, -6.55], ["Al", -3.98, 11.51, -3.13], ["Al", -5.97, 10.36, 0.0], ["Al", -0.01, 2.3, -1.7], ["Al", -4.0, 11.51, 1.72], ["Al", 2.03, 3.5, -4.8], ["Al", 1.98, 5.71, -1.68], ["Al", 3.97, 4.61, -3.18], ["Al", 1.98, 3.41, -0.01], ["Al", 0.0, 9.21, -11.38], ["Al", 2.03, 7.99, -12.81], ["Al", 0.02, 6.9, -9.72], ["Al", -0.02, 9.18, -6.54], ["Al", 2.01, 8.12, -8.01], ["Al", 0.0, 6.92, -4.81], ["Al", 0.0, 9.22, -1.67], ["Al", 2.03, 8.08, -3.16], ["Al", 0.04, 6.89, 0.08], ["Al", 0.03, 9.19, 3.13], ["Al", 2.0, 8.04, 1.63], ["Al", -2.04, 10.25, -9.67], ["Al", -1.98, 12.65, -6.54], ["Al", 0.02, 11.48, -7.98], ["Al", -1.98, 10.36, -4.79], ["Al", -1.99, 12.63, -1.67], ["Al", 0.05, 11.53, -3.17], ["Al", -1.97, 10.38, 0.07], ["Al", -2.0, 12.64, 3.14], ["Al", 0.0, 11.51, 1.63], ["Al", -3.97, 13.79, -9.69], ["Al", 2.03, 5.66, -11.36], ["Al", -1.98, 14.93, -8.0], ["Al", -3.97, 13.84, -4.86], ["Al", 2.02, 5.77, -6.56], ["Al", -1.97, 14.98, -3.12], ["Al", 5.97, 3.48, -0.04], ["Al", 3.96, 9.18, -11.41], ["Al", 6.02, 8.02, -12.85], ["Al", 3.89, 6.89, -9.69], ["Al", 3.99, 9.18, -6.47], ["Al", 5.97, 8.04, -7.99], ["Al", 4.03, 6.89, -4.86], ["Al", 3.92, 9.16, -1.68], ["Al", 5.98, 8.02, -3.16], ["Al", 3.98, 6.87, 0.07], ["Al", 1.96, 12.61, -11.39], ["Al", 4.01, 11.55, -12.84], ["Al", 1.99, 10.29, -9.64], ["Al", 2.0, 12.64, -6.48], ["Al", 3.99, 11.48, -7.97], ["Al", 2.05, 10.35, -4.94], ["Al", 1.94, 12.61, -1.68], ["Al", 3.99, 11.49, -3.17], ["Al", 1.94, 10.32, 0.09], ["Al", 1.98, 12.6, 3.13], ["Al", 4.01, 11.48, 1.7], ["Al", 0.01, 13.76, -9.68], ["Al", 0.01, 16.09, -6.55], ["Al", 2.01, 14.92, -7.98], ["Al", 0.07, 13.77, -4.9], ["Al", 6.03, 5.75, -6.51], ["Al", 1.99, 14.98, -3.15], ["Al", -0.04, 13.81, 0.03], ["Al", 5.93, 5.72, -1.55], ["Al", 2.01, 14.93, 1.72], ["Al", 7.96, 6.85, -4.91], ["Al", 7.97, 9.2, -1.73], ["Al", 9.95, 8.04, -3.16], ["Al", 7.91, 6.87, -0.05], ["Al", 6.0, 12.64, -11.4], ["Al", 7.97, 11.47, -12.85], ["Al", 5.98, 10.34, -9.69], ["Al", 5.99, 12.64, -6.56], ["Al", 7.97, 11.48, -8.0], ["Al", 5.96, 10.32, -4.92], ["Al", 5.98, 12.64, -1.72], ["Al", 7.97, 11.48, -3.16], ["Al", 5.96, 10.36, -0.06], ["Al", 5.98, 12.64, 3.13], ["Al", 7.96, 11.48, 1.69], ["Al", 4.0, 13.76, -9.72], ["Al", 3.99, 16.11, -6.56], ["Al", 5.97, 14.92, -8.0], ["Al", 3.96, 13.79, -4.9], ["Al", 4.0, 16.09, -1.72], ["Al", 5.98, 14.94, -3.15], ["Al", 3.99, 13.78, -0.03], ["Al", 4.0, 16.1, 3.14], ["Al", 5.97, 14.93, 1.7], ["Al", 2.02, 17.22, -9.71], ["Al", 7.98, 9.2, -11.41], ["Al", 3.98, 18.39, -7.99], ["Al", 1.98, 17.27, -4.84], ["Al", 7.98, 9.17, -6.57], ["Al", 3.99, 18.4, -3.14], ["Ni", -0.01, 2.29, 0.73], ["Ni", 0.02, 4.64, -10.4], ["Ni", 0.04, 4.63, -5.58], ["Ni", -1.99, 5.75, -4.12], ["Ni", 0.0, 4.61, -0.69], ["Ni", -1.99, 5.74, 0.74], ["Ni", -1.99, 8.05, -5.55], ["Ni", -3.98, 9.2, -4.12], ["Ni", -1.95, 8.07, -0.69], ["Ni", -3.99, 9.21, 0.72], ["Ni", -3.95, 11.48, -10.39], ["Ni", -5.96, 12.61, -8.98], ["Ni", -3.97, 11.5, -5.54], ["Ni", -5.98, 12.7, -4.12], ["Ni", -3.95, 11.54, -0.69], ["Ni", 0.0, 2.31, -4.14], ["Ni", -3.99, 11.48, 4.15], ["Ni", 2.03, 5.81, -4.11], ["Ni", 3.94, 4.59, -0.71], ["Ni", 2.01, 5.69, 0.77], ["Ni", -0.03, 9.15, -8.98], ["Ni", 1.98, 8.01, -5.58], ["Ni", 0.07, 9.24, -4.09], ["Ni", -0.02, 9.18, 0.73], ["Ni", 0.0, 11.43, -10.4], ["Ni", -1.99, 12.6, -8.99], ["Ni", -0.02, 11.48, -5.57], ["Ni", -1.96, 12.7, -4.09], ["Ni", -2.0, 12.68, 0.72], ["Ni", -1.98, 14.94, -10.41], ["Ni", 2.02, 5.76, -13.82], ["Ni", -1.96, 14.95, -5.56], ["Ni", 5.94, 8.04, -10.43], ["Ni", 4.0, 9.17, -8.96], ["Ni", 5.99, 8.02, -5.56], ["Ni", 5.93, 8.05, -0.75], ["Ni", 4.01, 9.18, 0.73], ["Ni", 3.97, 11.44, -10.41], ["Ni", 2.01, 12.63, -8.98], ["Ni", 4.01, 11.51, -5.56], ["Ni", 3.91, 11.45, -0.75], ["Ni", 2.01, 12.67, 0.73], ["Ni", 2.0, 14.92, -10.4], ["Ni", 0.0, 16.1, -8.99], ["Ni", 2.0, 14.97, -5.56], ["Ni", -0.02, 16.08, -4.12], ["Ni", 1.96, 14.89, -0.72], ["Ni", 1.99, 14.92, 4.12], ["Ni", 7.94, 9.16, -4.16], ["Ni", 9.96, 8.04, -0.73], ["Ni", 7.95, 9.17, 0.69], ["Ni", 7.96, 11.5, -10.42], ["Ni", 6.03, 12.66, -9.0], ["Ni", 7.99, 11.5, -5.58], ["Ni", 5.95, 12.62, -4.15], ["Ni", 7.97, 11.49, -0.72], ["Ni", 5.98, 12.64, 0.68], ["Ni", 6.0, 14.92, -10.41], ["Ni", 4.02, 16.08, -8.99], ["Ni", 6.0, 14.96, -5.58], ["Ni", 3.98, 16.08, -4.15], ["Ni", 5.98, 14.94, -0.71], ["Ni", 3.96, 16.08, 0.7], ["Ni", 4.0, 18.38, -10.41], ["Ni", 7.95, 9.18, -13.85], ["Ni", 3.99, 18.4, -5.56], ["Ni", 7.99, 9.22, -9.0], ["Ni", 9.98, 8.05, -5.58]]}, "run_times": ["relaxations with the learned potential PET-MAD, and not DFT, 4 runs (188 to 200 atoms): 22 to 47 s each on 4 vCPUs (AMD EPYC, Intel Xeon).", "PBEsol test for moments, in VASP, 4 runs (188 to 200 atoms): 779 to 1,965 s each on 32 vCPUs (AMD EPYC, Intel Xeon).", "PBEsol relaxation, in VASP, 4 runs (188 to 200 atoms): 908 to 2,735 s each on 32 vCPUs (AMD EPYC).", "r²SCAN single point with optical matrix elements, in VASP, 6 runs (188 to 200 atoms): 2,295 to 3,762 s each on 32 vCPUs (AMD EPYC, Intel Xeon).", "PBEsol single point with optical matrix elements, in VASP, 6 runs (188 to 200 atoms): 1,398 to 2,023 s each on 32 vCPUs (AMD EPYC, Intel Xeon).", "LDA single point with optical matrix elements, in VASP, 6 runs (188 to 200 atoms): 1,010 to 1,626 s each on 32 vCPUs (AMD EPYC, Intel Xeon)."]}